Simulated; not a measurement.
{"formula": "Co5Ir", "space_group": "P-62m", "property": "magnetic ground state among collinear orders", "method": {"name": "r²SCAN", "program": "dft", "known_error": "On metals of V to Ni other than oxides and halides in our tests, it told rightly whether a magnet has a net moment or is an antiferromagnet in 82 of 96, made strong magnets' net moments 14% too large on average, and gave moments to 13 of 22 that have no magnetic order. Its competing phases and elements may have used one too. Put on one zero, their energies agreed within 0.13 meV per atom in nine of ten, but about one magnetic run in fifty ended in another state."}, "notes": ["The moments are spins alone, and a site's is that within a sphere whose radius is about 0.4 of its atom's shortest bond.", "A label such as Co1 counts that element's sites, in the structure's order.", "The values with spin–orbit coupling rest on a further run, with no atom moved and the spins started along c. All the others leave it out.", "Moments that are too large can reverse the polarisation's sign, as they do in iron.", "r²SCAN puts the magnetic metals Cr, Fe and Co too low in energy beside many of their compounds, so one that has been made can seem unstable, most of all where that element is among its competing phases.", "In our tests r²SCAN made most magnetic metals' net moments too large, a few by over half. A weak moment can be several times too large, and even a large one may not be real.", "The magnetic orders were compared without spin–orbit coupling, which is strong on Ir, and can change which is lowest."], "caution": "Some of these results are doubtful; see the notes after them.", "values": {"magnetic_order": "ferromagnetic", "kind_of_order_is_decided_in_this_method": true, "net_moment_μB_per_formula_unit": 9.77, "magnetisation_T": 1.66, "site_moments_μB": {"Co1": 1.92, "Co2": 1.97, "Ir": 0.71}, "spin_polarisation_at_fermi_level_percent": -64, "with_spin_orbit": {"sizes_of_spin_moments_μB": {"Co": 1.94, "Ir": 0.66}, "net_spin_moment_μB_per_formula_unit": 9.65}, "without_it_on_the_same_k_points": {"sizes_of_spin_moments_μB": {"Co": 1.94, "Ir": 0.69}, "net_spin_moment_μB_per_formula_unit": 9.7}, "list_of_orders": [{"order": "parallel spins", "energy_meV_per_magnetic_atom": 0}, {"order": "spins opposed in half of the Co1–Co2 pairs at 2.50 Å (no moment on Ir)", "energy_meV_per_magnetic_atom": 164}, {"order": "spins opposed in half of the Co1–Co2 pairs at 2.50 Å and half of the Co2–Ir pairs at 2.54 Å (0.4 μB on Ir)", "energy_meV_per_magnetic_atom": 165}, {"order": "spins opposed in all of the Co1–Co2 pairs at 2.50 Å and none of the Co2–Ir pairs at 2.54 Å (0.2 μB on Ir)", "energy_meV_per_magnetic_atom": 270}]}, "structure": {"cell": {"a": 4.399, "c": 4.083}, "sites": [["Co", "2c", "1/3", "2/3", 0], ["Co", "3g", 0.3425, 0, 0.5], ["Ir", "1a", 0, 0, 0]], "relaxed_in": "r²SCAN", "starting_structure": "a calculated one from the Alexandria database"}, "ground_state": {"method": "r²SCAN", "program": "dft", "energy_above_hull_meV_per_atom": 17}, "notes_on_the_results": {"notes": ["By their coarse meshes of k-points, the list's energies can be several meV off.", "The polarisation is averaged over about 0.1 eV, and is negative since it favours the minority spin.", "This is the lowest state found from 12 collinear starts. The list's distances and energies, per Co, are from rougher runs with fewer k-points, on the structure relaxed from parallel spins. With the two compared states relaxed and with the full k-points, the best other state lies 137 meV per Co higher. The list leaves out further states, from +181 up."]}}